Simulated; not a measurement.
{"formula": "LiAlO2", "space_group": "P4_12_12", "property": "relaxed structure and ground state", "method": {"name": "AM05", "program": "VASP 6.6.1", "in_general": "The crystal is relaxed with density functional theory in VASP, a plane-wave PAW code, using AM05, a GGA functional, with spin. DFT starts from a learned potential's guess (PET-MAD or PET-OMat) where that lies near the starting structure, and from the starting structure too where the guess goes far. A few collinear magnetic orders are tried wherever a moment survives, and the relaxation keeps the starting symmetry unless such an order lowers it. All this is at 0 K, for perfectly ordered crystals, without zero-point energy, spin–orbit coupling, a Hubbard U or long-range dispersion forces. VASP gives the energies, forces and stresses, and our own optimiser moves the atoms and the cell, with the stress corrected for the finite cutoff."}, "values": {"volume_Å3_per_atom": 10.58, "density_g_per_cm3": 2.59, "band_gap_eV": 4.74, "least_direct_gap_eV": 4.74, "magnetic_order": "none"}, "structure": {"cell": {"a": 5.193, "c": 6.279}, "sites": [["Li", "4a", 0.1861, 0.1861, 0], ["Al", "4a", 0.8237, 0.8237, 0], ["O", "8b", 0.1633, 0.7918, 0.9784]], "relaxed_in": "AM05", "starting_structure": "a measured one from the Crystallography Open Database", "before_relaxation": {"space_group": "P4_12_12", "cell": {"a": 5.159, "c": 6.27}, "sites": [["Li", "4a", 0.1864, 0.1864, 0], ["Al", "4a", 0.8261, 0.8261, 0], ["O", "8b", 0.1631, 0.7903, 0.9774]]}}, "measured": ["Measured at 345 K: a = 5.159 Å and c = 6.270 Å (Wiedemann et al., Chemistry of Materials, 2016; COD 4002659). The relaxed volume is 1.5% larger. In the measured cell, the relaxed fractional coordinates put every atom within 0.02 Å of its measured place."], "notes_on_the_results": {"notes": ["Relaxed LiAlO₂: space group P4_12_12, 16 atoms in the primitive cell, 10.58 Å³ per atom, 2.59 g/cm³", "Neighbours: Li has 4 O (2 at 1.95 and 2 at 2.06 Å) [LiO₄, with angles of 84, 111 and 122°]. Al has 4 O (2 at 1.76 and 2 at 1.78 Å) [AlO₄ tetrahedron, angles 101 to 112°]. O has 2 Al at 1.76 and 1.78 Å (124° apart) and 2 Li at 1.95 and 2.06 Å. The shortest Li–Al distance is 2.66 Å, Li–Li 3.11 Å and Al–Al 3.13 Å.", "Elemental O couldn't be calculated in AM05, so there is no formation energy.", "Magnetism: no moments survive from a start with parallel spins.", "Band gap (AM05): 4.74 eV, direct, at Γ."]}, "run_times": {"this_calculation": ["VASP, AM05 single point, 2 runs (16 atoms): 17 s (108 k-points) and 31 s (36 k-points, spin-polarised, light settings) on 32 vCPUs.", "The learned potential PET-OMat, finite-difference Hessian to precondition DFT's relaxation (16 atoms): 9 s on 4 vCPUs (Intel Xeon).", "VASP, AM05 relaxation (16 atoms, 36 k-points, 3 steps): 87 s on 32 vCPUs (AMD EPYC).", "VASP, AM05 single point with band energies (16 atoms, 54 k-points, bands at 45 k-points): 25 s on 32 vCPUs (AMD EPYC).", "Together these used 86 vCPU-minutes."]}}